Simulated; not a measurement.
{"formula": "KYSnBr6", "space_group": "P-31c", "property": "spin–orbit splittings at the band edges", "method": {"name": "r²SCAN with spin–orbit coupling", "program": "dft", "known_error": "In our tests on 11 semiconductors with no atom heavier than tellurium, r²SCAN's split-off energies were typically 5% under the measured ones (in Carrier and Wei, arXiv:cond-mat/0403409), while its gaps are usually too narrow, and its spin splittings have had only one test against measurement (Sakano et al., arXiv:1205.3005)."}, "notes": ["The bands, and so the gap, were made self-consistent with spin–orbit coupling, with no atom moved.", "The crystal has an inversion, which with time reversal keeps every level twofold, so no band's spins are split.", "Coordinates of k are in the reciprocal axes of the conventional cell.", "The remaining notes are on the crystal's structure and ground state.", "The gap of a halide in r²SCAN+rVV10 is typically 25 to 35% too narrow, by our tests.", "With spin–orbit coupling a gap in r²SCAN+rVV10 is usually too narrow, so it needn't be nearer the real one than the gap without."], "structure": {"cell": {"a": 7.472, "c": 13.445}, "sites": [["K", "2b", 0, 0, 0], ["Y", "2c", "1/3", "2/3", 0.25], ["Sn", "2d", "2/3", "1/3", 0.25], ["Br", "12i", 0.0174, 0.3733, 0.1296]], "relaxed_in": "r²SCAN+rVV10", "starting_structure": "a calculated one from the Alexandria database"}, "values": {"r²SCAN_gap_without_the_coupling_eV": 3.88, "r²SCAN_gap_with_the_coupling_eV": 3.71, "valence_top_at": "near k = (0.42, −0.21, 0.08)", "conduction_bottom_at": "near k = (0.33, 0.33, 0.25)", "valence_spin_splitting_meV": 0, "valence_spin_splitting_coefficient_α_eV_Å": 0, "conduction_spin_splitting_meV": 0, "conduction_spin_splitting_coefficient_α_eV_Å": 0}, "ground_state": {"method": "r²SCAN+rVV10", "program": "dft", "energy_above_hull_meV_per_atom": 26, "magnetic_order": "none"}, "notes_on_the_results": {"notes": ["Without the coupling, neither edge is a threefold level that lies clear of the other bands, so no split-off energy is given."]}, "run_times": {"this_property": ["r²SCAN single point, 2 runs (18 atoms): 16 s (18 k-points) and 23 s (75 k-points) on 4 vCPUs (Intel Xeon).", "r²SCAN single point with band energies, 3 runs (18 atoms, 18 k-points): from 7 s (bands at 30 k-points) to 16 s (bands at 39 k-points) on 16 vCPUs, summing to 31 s.", "r²SCAN+SOC single point with band energies (18 atoms, 18 k-points, with a search for the band edges over many further k-points): 15 s on 16 vCPUs (AMD EPYC).", "Together these used 15 vCPU-minutes."]}}